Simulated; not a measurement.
{"formula": "Na2RuBr6", "space_group": "P2_1/c", "property": "relaxed structure and formation energy", "method": {"name": "r²SCAN+rVV10", "program": "dft"}, "notes": ["A learned potential took the relaxation's first steps, and DFT finished it. No distortion of lower symmetry was looked for, except any that an order of spins or orbitals brings, so the crystal may be unstable against one.", "The hull is built from a list of measured and predicted phases of these elements, in the same method. Most of those were relaxed by a learned potential and then loosely by DFT, which in a few left the potential's cell as it was.", "In our tests the cohesive energies of 22 transition metals missed by 0.4 eV per atom on average, and a compound carries its elements' errors in proportion.", "A label such as Br1 counts that element's sites, in the structure's order.", "The formation energy is relative to bcc Na, hcp Ru and solid Br₂.", "Our list of phases has no other structure of this formula, so none was compared.", "Its gap is called direct or indirect in the zone of the magnetic cell, which is twice as large as the crystal's primitive cell and folds its bands.", "Without a U, the gap in r²SCAN+rVV10 of a compound with moments on an open d shell can be several times too narrow.", "The calculation leaves out spin–orbit coupling, which is strong on Ru, and can change or remove the moments, and with them the order and any gap.", "r²SCAN+rVV10 can choose the wrong magnetic order, or give one to a crystal that really has none."], "values": {"formation_energy_eV_per_atom": -0.995, "energy_above_hull_meV_per_atom": 0, "cohesive_energy_eV_per_atom": 2.98, "band_gap_eV": 0.44, "gap_is_direct": true, "least_direct_gap_eV": 0.44, "density_g_per_cm3": 4.36, "volume_Å3_per_atom": 26.53, "magnetic_order": "antiferromagnetic", "kind_of_order_is_decided_in_this_method": true, "net_moment_μB_per_formula_unit": 0.0, "dimensions_of_bonding": 3, "is_polar": false, "nearest_neighbours_Å": {"Ru–Br": 2.48, "Na–Br": 2.93}, "neighbours": {"Na": "8 Br at 2.93 to 3.58 Å [1 more Br at 4.07 Å]", "Ru": "6 Br (2 at 2.48, 2 at 2.50 and 2 at 2.51 Å) [RuBr₆ octahedron]", "Br1": "1 Ru at 2.50 Å and 2 Na at 2.93 and 2.94 Å", "Br2": "1 Ru at 2.48 Å and 3 Na (1 at 3.07, 1 at 3.15 and 1 at 3.58 Å)", "Br3": "1 Ru at 2.51 Å and 3 Na (1 at 2.94, 1 at 3.07 and 1 at 3.30 Å)"}, "shortest_distances_of_other_pairs_Å": {"Na–Ru": 3.9}, "lowest_mixture_of_other_formulas": [{"formula": "RuBr4", "space_group": "Pbca", "share_of_atoms": 0.556, "formation_energy_eV_per_atom": -0.344, "structure_is_by_analogy": true}, {"formula": "NaBr", "space_group": "Fm-3m", "share_of_atoms": 0.444, "formation_energy_eV_per_atom": -1.8, "structure_is_from": "the Materials Project"}], "energy_above_that_mixture_meV_per_atom": -4}, "structure": {"cell": {"a": 6.798, "b": 7.11, "c": 11.766, "beta": 122.88}, "sites": [["Na", "4e", 0.3034, 0.0995, 0.7672], ["Ru", "2a", 0, 0, 0], ["Br", "4e", 0.1187, 0.0195, 0.2411], ["Br", "4e", 0.2235, 0.7035, 0.0506], ["Br", "4e", 0.3551, 0.1888, 0.0571]], "relaxed_in": "r²SCAN+rVV10", "before_relaxation": {"source": "a calculated one from the Alexandria database", "space_group": "P2_1/c", "cell": {"a": 7.016, "b": 7.308, "c": 12.125, "beta": 123.42}, "sites": [["Na", "4e", 0.3007, 0.0966, 0.7689], ["Ru", "2a", 0, 0, 0], ["Br", "4e", 0.1153, 0.0216, 0.236], ["Br", "4e", 0.2248, 0.7105, 0.0527], ["Br", "4e", 0.3468, 0.1857, 0.0578]]}}, "notes_on_the_results": {"notes": ["Through its 8 Br, Na shares a face with 1 Ru, edges with 4 Na and 2 Ru, and corners with 6 Na and 1 Ru. Through its 6 Br, Ru shares faces with 2 Na, edges with 4 Na, and corners with 2 Na."], "on_the_method": {"known_error": "On compounds with a large volume per atom in our tests, it missed measured formation enthalpies by 0.06 eV per atom and volumes by 1.7% on average. Its competing phases and elements may have used any of our builds. Put on one zero, their energies agreed within 0.13 meV per atom in nine of ten, but about one magnetic run in fifty ended in another state."}}, "run_times": {"relaxation_and_ground_state": ["The learned potential PET-MAD, first guess at the structure, which DFT may not use (18 atoms): 16 s on 4 vCPUs (Intel Xeon).", "r²SCAN+rVV10 single point, 17 runs (spin-polarised): from 6 s (18 atoms, 40 k-points, light settings) to 77 s (36 atoms, 48 k-points) on 16 vCPUs, summing to 7.9 min.", "r²SCAN+rVV10 single point (18 atoms, 40 k-points, light settings): 18 s on 4 vCPUs (Intel Xeon).", "r²SCAN+rVV10 relaxation (18 atoms, 40 k-points, spin-polarised, 6 steps): 13 s on 16 vCPUs (AMD EPYC).", "r²SCAN+rVV10 single point with band energies, 2 runs (36 atoms, 48 k-points, spin-polarised): 67 s (bands at 26 k-points) and 4.7 min (bands at 69 k-points) on 16 vCPUs.", "Together these used 3.7 vCPU-hours."]}}